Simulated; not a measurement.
{"formula": "NaTl2InBr6", "space_group": "R-3", "property": "refractive index and optical absorption", "method": {"name": "r²SCAN+rVV10 by independent particles, moved to HSE06's gap, without excitons, local fields, phonons or spin–orbit coupling", "program": "dft", "known_error": "In our tests on 54 crystals with direct gaps over 1.2 eV, it missed the refractive index measured below the gap by 3% on average, while Abbe numbers were about a quarter too high, and absorption near the edge was often only half the measured."}, "notes": ["If p, d or f levels of Tl form a band edge, spin–orbit coupling mixes them, which can brighten a weak or forbidden transition, though not one that parity forbids.", "The onsets share the error of HSE06's gap. In our tests on 150 semiconductors to which it gave 1 to 4 eV, HSE06 missed the measured gap by 0.3 eV on average, and was up to about 1 eV too narrow in ionic ones.", "In our tests on five halides of Tl or Pb, HSE06's gap with the coupling was 0.4 to 1.0 eV narrower than the measured one.", "Coordinates of k are in the reciprocal axes of the conventional cell.", "The remaining notes are on the crystal's structure and ground state.", "Without spin–orbit coupling, the gap in r²SCAN+rVV10 of a halide of Tl or Pb is typically about 10% too narrow."], "caution": "Some of these results are doubtful; see the notes after them.", "structure": {"cell": {"a": 7.831, "c": 17.81}, "sites": [["Na", "3a", 0, 0, 0], ["Tl", "6c", 0, 0, 0.2585], ["In", "3b", 0, 0, 0.5], ["Br", "18f", 0.0229, 0.4322, 0.2524]], "relaxed_in": "r²SCAN+rVV10", "starting_structure": "a calculated one from the Alexandria database"}, "values": {"refractive_index_at_long_wavelengths": 2.01, "electronic_permittivity": 4.03, "refractive_index_at_589_nm": 2.08, "refractive_index_at_589_nm_by_polarisation": {"across c": 2.08, "along c": 2.06}, "birefringence_at_long_wavelengths": 0.02, "birefringence_at_589_nm": 0.02, "abbe_number": 19, "onset_of_direct_absorption_at_1_per_μm_eV": 3.58, "onset_above_band_gap_eV": 0.28, "onset_of_direct_absorption_at_10_per_μm_eV": 4.2, "direct_absorption_at_589_nm_per_μm": 0, "efficiency_of_an_ideal_solar_cell_0.5_μm_thick_by_direct_absorption_percent": 0.9}, "ground_state": {"method": "r²SCAN+rVV10", "program": "dft", "energy_above_hull_meV_per_atom": 23, "magnetic_order": "none"}, "notes_on_the_results": {"notes": ["Every transition is moved up by 0.58 eV, which makes the least direct gap 3.58 eV, as in HSE06. The band gap in HSE06 is 3.31 eV, and without phonons nothing is absorbed between the two.", "The transition across r²SCAN+rVV10's least direct gap, at a point near k = (0, 0, 0.17), is weak: its Kane energy 2|p|²/m is 0.48 eV, as a mean over polarisations (0.00 across c and 1.4 along c). The first transition at that point whose mean Kane energy is 1 eV or more lies 0.52 eV higher.", "Up to 11 eV, the mean ε₂, smoothed by 0.1 eV, has peaks of 9.6 at 6.6 eV and 4.5 at 10.3 eV.", "Spin–orbit coupling, which is left out, narrows the least direct gap by 0.07 eV, and may move the onsets by as much.", "The remaining notes are on the crystal's structure and ground state.", "The crystal's relaxation began in space group R3 with 10 atoms in the primitive cell, and ended within 0.03 Å of the higher symmetry of space group R-3."]}, "run_times": {"this_property": ["HSE06 single point with band energies (10 atoms, 3×3×3 k-mesh, bands at 5 k-points): 46 s on 16 vCPUs (Intel Xeon).", "r²SCAN+rVV10 single point with independent-particle optics (10 atoms, 4×4×4 k-mesh, 101 bands, k·p interpolation between the k-points): 62 s on 4 vCPUs (Intel Xeon).", "r²SCAN+rVV10 single point with independent-particle optics (10 atoms, 4×4×4 k-mesh, 1 k-point for the optics, 23 empty bands): 42 s on 4 vCPUs (Intel Xeon).", "Together these used 19 vCPU-minutes."]}}